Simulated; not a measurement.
{"step": "O–H → H on another O, sought towards the channel's middle, in a cell of charge +1", "site": "one of the stack's own O atoms", "place": "0.4 Å into the amorphous Al₂O₃ from interface 1, amorphous In₃GaZn₂O₈ under amorphous Al₂O₃", "stack": "amorphous Al₂O₃ on amorphous In₃GaZn₂O₈", "series": ["a proton's hop in amorphous Al₂O₃, towards the channel's middle, in a stack of amorphous Al₂O₃ on amorphous In₃GaZn₂O₈, by its depth at interface 1, amorphous In₃GaZn₂O₈ under amorphous Al₂O₃"], "model": "The clean cell has 270 atoms and is 11.0 × 11.0 Å in the plane. It repeats 15 Å of amorphous In₃GaZn₂O₈ and 12 Å of amorphous Al₂O₃, with no vacuum. The periodic stack has 15 Å of amorphous In₃GaZn₂O₈ and 12 Å of amorphous Al₂O₃, with two abrupt interfaces and no hydrogen. Both glasses were melted and quenched together, with walls to keep their cations from mixing, on the learned potential NEP89, and then annealed on the learned potential PET-MAD, while a restraint kept the layers from polarising along the normal. This one was chosen from 8 that r²SCAN relaxed, by their energies, gaps, built-in fields and odd coordinations. It was quenched as InGaZnO₄, and In then replaced half of the Ga, evenly in depth and on the sites with more neighbours. r²SCAN aged it by keeping whichever of 882 local disturbances lowered it, and relaxed its atoms and its period at a fixed area. The glass rearranged on that replacement, with atoms moving by up to 2.1 Å, so a site may have other neighbours than in the InGaZnO₄ stack. It is one model of many possible local structures.", "method": "Plane-wave PAW DFT in our DFT code, with waves that fade out about a cutoff of 510 eV and end at 561, the one k-point (¼, ¼, ¼) and 0.01 eV of Gaussian smearing. A model of springs sketched routes for this step, with its possible partners and the sides from which they meet. A learned potential followed those, and proposed 4 routes. The meta-GGA r²SCAN took a single point at each one's top, and relaxed the ends of the lowest 3, with all atoms free in a fixed lattice. It ran a climbing-image nudged elastic band of five inner images on 1 of them. The screened hybrid HSE06 then relaxed that route's ends and band again. The values in the double range-separated hybrid HISS are single points on HSE06's structures. A charge's periodic images are removed by this study's own solution of Komsa and Pasquarello's model for layered dielectrics. A band edge is the bulk's in the same functional, lined up by the potential in its layer. Every functional's start, top and end were solved with a search for lower electronic states. This is one step at one site of one model, and another mechanism can be lower. The energies have no vibrations, tunnelling or temperature.", "known_errors": "Against 10 measured activation energies of H₂'s reaction with dangling bonds and of the H's loss, with zero-point terms, HSE06 was 0.35 eV off on average (16% of their size). That missed our marks, but beat predicting no change between like cases. The others' mean misses were: HISS 0.36 eV (17%), r²SCAN 0.39 eV (18%). At the Si and Ge of a channel, its barriers counted from H₂ in the gas were on average 0.33 eV too low (21%), and its energies to free an H atom 0.48 eV too high (18%). Some of the measured barriers count from H₂ dissolved in the oxide, which could move that first error by 0.1 eV (6%) either way. Those are all in Si, SiGe, SiC or SiO₂, and no other material's, passivant's or step's energy was checked. In 162 cases drawn at random, a wider search from another seed found a top over 0.1 eV lower in r²SCAN for 11, by up to 1.05 eV (65% of its barrier). In 124 cases, VASP's r²SCAN barrier on the same structures differed by 0.01 eV on average (0.9%).", "notes": ["In HSE06 an atom over 5 Å away moves by over 0.4 Å between the ends, so the energies may include a change in the stack itself."], "conventions": "The reaction energy is the end's less the start's. Each is this route's own local minimum, with the reactants or the products side by side, and their lowest form can lie well under it. Atoms keep their numbers in the clean stack, but for added ones and the site's own H, which follow those, and z runs across the layers. Each near atom is given in one periodic image, so a bond may cross the cell's edge. An IAO charge is an atom's charge in our DFT code's intrinsic atomic orbitals. This thin cell's gap is wider than the bulk's, so it can hold a carrier on atoms that it would leave in a thick layer.", "bonds_in_HSE06": {"broken": ["Ga11–O264", "In31–O112", "Zn44–O104", "O134–H271"], "formed": ["In31–O218", "Zn44–O264", "Zn59–O138", "O112–H271", "O134–Al179"]}, "barrier_eV": {"HSE06": 0.04, "HISS": 0.05, "r²SCAN": 0.04}, "reverse_barrier_eV": {"HSE06": 1.04, "HISS": 1.13, "r²SCAN": 0.96}, "reaction_energy_eV": {"HSE06": -1.0, "HISS": -1.08, "r²SCAN": -0.92}, "agreement_of_the_functionals": {"spread_of_the_barrier": "0.01 eV, where HSE06's barrier is 0.04 eV", "all_give_the_reaction_energy_one_sign": true}, "paths": {"HSE06": {"distance_along_it_angstrom": [0.0, 0.38, 0.88, 1.33, 1.79, 2.32, 2.75], "uncorrected_energy_eV": [0.0, 0.05, -0.29, -0.55, -0.8, -0.97, -1.02], "lengths_angstrom": {"Ga11–O264": [2.16, 2.16, 2.17, 2.22, 2.32, 2.53, 2.69], "In31–O112": [2.29, 2.45, 2.64, 2.8, 2.93, 3.06, 3.11], "In31–O218": [2.59, 2.42, 2.29, 2.22, 2.19, 2.16, 2.16], "Zn44–O104": [2.16, 2.17, 2.18, 2.2, 2.26, 2.46, 2.7], "Zn44–O264": [2.58, 2.56, 2.54, 2.5, 2.41, 2.19, 2.05], "Zn59–O138": [2.67, 2.64, 2.52, 2.4, 2.31, 2.22, 2.17], "O112–H271": [1.6, 1.29, 1.0, 0.97, 0.98, 0.98, 0.98], "O134–Al179": [2.65, 2.56, 2.5, 2.33, 2.18, 2.07, 2.05], "O134–H271": [1.01, 1.15, 1.66, 1.97, 2.29, 2.53, 2.6]}}, "r²SCAN": {"distance_along_it_angstrom": [0.0, 0.37, 0.84, 1.21, 1.71, 2.21, 2.62], "uncorrected_energy_eV": [0.0, 0.05, -0.23, -0.43, -0.71, -0.89, -0.93], "lengths_angstrom": {"Ga11–O264": [2.19, 2.19, 2.2, 2.25, 2.35, 2.55, 2.69], "In31–O112": [2.3, 2.42, 2.58, 2.69, 2.83, 2.97, 3.03], "In31–O218": [2.5, 2.4, 2.3, 2.25, 2.21, 2.18, 2.18], "Zn44–O104": [2.19, 2.2, 2.22, 2.24, 2.3, 2.48, 2.66], "Zn44–O264": [2.5, 2.47, 2.45, 2.41, 2.32, 2.15, 2.05], "Zn59–O138": [2.69, 2.64, 2.53, 2.44, 2.33, 2.24, 2.18], "O112–H271": [1.6, 1.29, 1.01, 0.98, 0.98, 0.98, 0.99], "O134–Al179": [2.65, 2.57, 2.5, 2.36, 2.18, 2.06, 2.04], "O134–H271": [1.02, 1.17, 1.65, 1.91, 2.24, 2.49, 2.59]}}}, "hydrogen's_vibrations_in_r²SCAN": {"moving_atoms_with_all_others_held": ["H271"], "harmonic_modes_per_cm": {"start": [989, 1360, 2594], "top": [253, 1318, 1559], "end": [920, 1128, 3192]}, "note": "The top's unstable mode needs atoms that are held here, so it isn't among these, and the top's zero-point term keeps a mode too many.", "zero_point_energy_to_add_eV": {"barrier": {"H": -0.112, "D": -0.08}, "reverse_barrier": {"H": -0.131, "D": -0.092}, "reaction_energy": {"H": 0.018, "D": 0.013}}}, "rates": {"about": "Estimates as (kT/h) exp(−barrier/kT), with any zero-point term above, and with no entropy or tunnelling. They are for atoms that already lie as at that end, so the supply of a reactant isn't in them. A barrier under 0.15 eV has none, nor has a path with no top between its ends, or an end that is held or that lies over a dip. The isotope ratio is from the harmonic partition functions of the modes above. An error of 0.1 eV is a factor of 18 at 125 °C, and of 6 at 400 °C.", "reverse at 125 °C": {"log10_per_second": {"HSE06": 1.4, "HISS": 0.3, "r²SCAN": 2.4}, "spread_in_decades": 2.1, "rate_over_that_with_D_for_every_moving_H": 2.6}, "reverse at 400 °C": {"log10_per_second": {"HSE06": 6.3, "HISS": 5.7, "r²SCAN": 6.9}, "spread_in_decades": 1.2, "rate_over_that_with_D_for_every_moving_H": 1.6}}, "electrons_in_HSE06": {"gap of amorphous In₃GaZn₂O₈, eV": 2.26, "start": {"iao_charges": {"H271": 0.37, "O112": -1.01, "O134": -0.79}}, "top": {"iao_charges": {"H271": 0.36, "O112": -0.97, "O134": -0.84}}, "end": {"iao_charges": {"H271": 0.37, "O112": -0.92, "O134": -0.88}}}, "ends_in_HSE06": {"start": [{"atom": "H271", "bonds_angstrom": {"O134": 1.013}}, {"atom": "O112", "bonds_angstrom": {"Al179": 1.772, "Zn59": 1.984, "In31": 2.292}, "bond_angles_degrees": [114.5, 115.3, 130.0]}, {"atom": "O134", "bonds_angstrom": {"H271": 1.013, "Al149": 1.798, "Al182": 1.839}, "bond_angles_degrees": [98.4, 107.5, 139.9]}], "end": [{"atom": "H271", "bonds_angstrom": {"O112": 0.982}}, {"atom": "O112", "bonds_angstrom": {"H271": 0.982, "Al179": 1.805, "Zn59": 2.008}, "bond_angles_degrees": [101.3, 108.4, 123.0]}, {"atom": "O134", "bonds_angstrom": {"Al149": 1.765, "Al182": 1.819, "Al179": 2.046}, "bond_angles_degrees": [93.5, 123.8, 126.8]}]}, "near_atoms_in_HSE06_angstrom": {"start": {"H271": [0.13, 0.05, 0.15], "O134": [0.63, 0.01, 1.04], "O112": [-0.99, -0.22, -0.95], "Al179": [-1.87, -0.69, 0.51], "Al149": [2.23, -0.53, 0.42], "O130": [1.87, -0.71, -1.27], "Al182": [-0.09, 1.3, 2.13], "O62": [-1.79, 0.77, 1.59], "Zn59": [-1.2, 1.68, -1.49], "In31": [0.33, -1.86, -1.84], "O84": [-0.35, 2.79, -0.08], "O106": [-1.35, -2.37, 0.84], "O105": [3.12, 0.93, 0.31], "O113": [1.25, 2.5, 2.14], "O210": [-0.11, 0.34, 3.63], "O204": [3.03, -1.92, 1.06], "O216": [-3.54, -1.19, 0.46], "Al169": [2.81, 2.33, 1.26], "Al171": [0.81, -1.19, 3.77], "O229": [1.38, -2.65, 2.95], "O266": [-3.02, 1.72, -2.52], "O82": [2.66, -0.45, 3.33], "Ga11": [-3.09, -3.08, 0.58], "O138": [-2.79, 3.75, -0.91], "O218": [1.83, -3.43, -3.26], "O264": [-2.55, -5.12, 1.07], "Zn44": [-3.42, 5.49, -1.33], "O104": [-2.97, 5.32, -3.43]}, "top, those over 0.1 Å from the start": {"H271": [0.0, 0.0, 0.0], "O112": [-0.92, -0.17, -0.89], "In31": [0.43, -1.96, -1.9]}, "end, those over 0.1 Å from the start": {"H271": [-0.04, 0.07, -1.06], "O134": [0.43, -0.28, 1.47], "O112": [-1.02, 0.14, -0.94], "Al179": [-1.44, -0.52, 0.69], "Al149": [1.92, -0.56, 0.56], "O130": [1.53, -0.64, -1.16], "Al182": [-0.02, 1.23, 2.38], "O62": [-1.7, 0.94, 1.77], "Zn59": [-1.35, 2.04, -1.47], "In31": [0.67, -2.26, -1.99], "O84": [-0.24, 2.92, -0.1], "O106": [-1.2, -2.32, 0.73], "O105": [2.82, 0.91, 0.32], "O210": [-0.08, 0.41, 3.95], "O216": [-3.26, -0.88, 0.51], "O266": [-3.06, 1.76, -2.64], "Ga11": [-3.01, -2.73, 0.5], "O138": [-2.73, 3.6, -0.87], "O264": [-2.62, -5.35, 1.01], "Zn44": [-3.4, 5.47, -0.87], "O104": [-2.92, 5.32, -3.53]}}, "run_times": ["r²SCAN relaxation in our DFT code (270 atoms): 64 s on 16 vCPUs (AMD EPYC).", "r²SCAN single point with a search for lower states in our DFT code, 4 runs (270 to 271 atoms): 129 to 205 s each on 16 vCPUs (AMD EPYC).", "sketches of the reaction's routes from a model of springs: 5 s on 2 vCPUs (AMD EPYC).", "searches for saddles and their ends with a learned potential, and not DFT (271 atoms): 16 s on one shared H100.", "r²SCAN single point in our DFT code, 4 runs (271 atoms): 56 to 59 s each on 16 vCPUs (AMD EPYC).", "r²SCAN relaxation of a reaction's end in our DFT code, 6 runs (271 atoms): 108 to 150 s each on 16 vCPUs (AMD EPYC).", "r²SCAN elastic band in our DFT code (271 atoms): 775 s on 16 vCPUs (AMD EPYC).", "HSE06 relaxation in our DFT code (270 atoms): 32 s on one H200.", "HSE06 single point with a search for lower states in our DFT code (270 atoms): 598 s on 32 vCPUs (AMD EPYC).", "HSE06 relaxation of a reaction's end in our DFT code, 2 runs (271 atoms): 15 to 16 s each on one H200.", "HSE06 elastic band in our DFT code (271 atoms): 88 s on one H100.", "HSE06 single point with a search for lower states in our DFT code (271 atoms): 36 s on one H200.", "HSE06 single point with a search for lower states in our DFT code, 2 runs (271 atoms): 39 s each on one H100.", "HISS single point with a search for lower states in our DFT code, 3 runs (271 atoms): 58 to 67 s each on one H100.", "HISS single point with a search for lower states in our DFT code (270 atoms): 909 s on 32 vCPUs (Intel Xeon).", "r²SCAN displacements of hydrogen in our DFT code, 3 runs (271 atoms): 230 to 237 s each on 16 vCPUs (AMD EPYC)."]}